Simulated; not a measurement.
{"formula": "PtAu2Zn7", "space_group": "P3m1", "property": "orbital make-up of the electronic states", "method": {"name": "r²SCAN, with Löwdin's projections of the states", "program": "our DFT code", "known_error": "In our tests on 61 crystals, our DFT code and VASP agreed within 0.05 eV on a centre and 1 point on a share nine times in ten, but another choice of orbitals often changes a share by 10 to 60% of itself, and typically moves a centre by 0.1 eV, or by 0.3 for an early metal's d and 0.7 for a metal's p."}, "notes": ["Our DFT code projects the states on free atoms' orbitals, made orthogonal by Löwdin's method, and our own script averages over energy, so counts and shares are approximate.", "A shell's centre is the mean energy of the middle 80% of its filled states, over all its element's atoms, and its marks are the means around their 10% and 90% points. Its count includes its share of the bonds, so a formally empty shell has one too.", "In our tests against measurement (in arXiv:1505.05245 and arXiv:2007.11150), r²SCAN put the d states of Zn and Cd 1.6 to 3.2 eV too high.", "Energies are from the Fermi level, and states are counted down to −12 eV, or −17 for Zn 3d. A shell may have gaps between its marks, so its centre is a mean and needn't be a level. Weight in a distant band can pull a mark far out, and the centre too.", "Densities of states are of both spins, and are converged to about 5%, except beside narrow peaks and in dips. Those at the Fermi level are averaged over about 0.1 eV, so beside a steep edge they take in its tail.", "These states are calculated without spin–orbit coupling, which would split Au 5d and Pt 5d."], "caution": "Some of these results are doubtful; see the notes after them.", "values": {"filled_shells": {"Pt 5d": {"electrons_per_atom": 9.4, "centre_eV": -3.69, "lower_mark_eV": -6.3, "upper_mark_eV": -2.2}, "Au 5d": {"electrons_per_atom": 9.8, "centre_eV": -5.23, "lower_mark_eV": -7.2, "upper_mark_eV": -4.1}, "Zn 3d": {"electrons_per_atom": 10.0, "centre_eV": -7.56, "lower_mark_eV": -8.2, "upper_mark_eV": -6.7}}, "states_at_the_fermi_level_per_eV_per_atom": 0.26, "mean_states_per_eV_per_atom_in_ranges_from_the_fermi_level": {"−1.5 to 0 eV": 0.3, "−0.3 to 0 eV": 0.28, "0 to 0.3 eV": 0.28, "0 to 1.5 eV": 0.26}, "shares_at_the_fermi_level_percent": {"Pt 5d": 6, "Au 5d": 4, "Zn 3d": 2, "the rest": 88}, "states_at_the_fermi_level_per_eV_per_atom_of_its_element": {"Pt 5d": 0.16, "Au 5d": 0.05, "Zn 3d": 0.006}}, "structure": {"cell": {"a": 4.285, "c": 10.422}, "sites": [["Pt", "1a", 0, 0, 0], ["Au", "1b", "1/3", "2/3", 0.3485], ["Au", "1c", "2/3", "1/3", 0.6877], ["Zn", "1a", 0, 0, 0.2491], ["Zn", "1a", 0, 0, 0.7513], ["Zn", "1b", "1/3", "2/3", 0.1048], ["Zn", "1b", "1/3", "2/3", 0.5936], ["Zn", "1b", "1/3", "2/3", 0.8565], ["Zn", "1c", "2/3", "1/3", 0.4343], ["Zn", "1c", "2/3", "1/3", 0.9712]], "relaxed_in": "r²SCAN", "starting_structure": "a calculated one from the Alexandria database"}, "ground_state": {"method": "r²SCAN", "program": "our DFT code", "energy_above_hull_meV_per_atom": 50, "magnetic_order": "none"}, "notes_on_the_results": {"notes": ["Within 1.5 eV of the Fermi level the density of states, per eV and atom and averaged over about 0.1 eV, is highest (0.39) at −0.85 eV. Within 1.5 eV of the Fermi level it is lowest (0.20) at +1.40 eV.", "The rest of the states lies in shells that aren't named, such as most elements' outer s, or in no orbital, as between the atoms. At the Fermi level it is so large that the named shells are a poor description. Most metals' empty p shells aren't projected on, so their neighbours' counts and shares take in part of that weight."]}, "run_times": {"this_property": ["Our DFT code, r²SCAN single point with density of states (10 atoms, 400 k-points, 2,268-point k-mesh for the density of states): 33 s on 16 vCPUs (AMD EPYC)."]}}